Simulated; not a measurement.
{"property": "XPS core-level shifts at a defect", "host": "In₀.₅Ga₀.₅As, with In and Ga in alternate (001) planes (the real alloy is mostly random)", "formula": "InGaAs2", "space_group": "P-4m2", "defect": "S on a site of As", "symbol": "S_As(+1)", "charge": 1, "series": ["Core-level shifts of the host's atoms around a guest on a site of As in In₀.₅Ga₀.₅As, with In and Ga in alternate (001) planes (the real alloy is mostly random)"], "method": "Every value is calculated by DFT, and not measured, in the plane-wave PAW program VASP 6.6.1. The cell has 216 sites, on a lattice from r²SCAN in our DFT code, with one mean-value k-point, a cutoff of 410 eV, a finer grid for the density than usual and the PAW files As_GW, Ga_GW, In and S_GW. The Ga that gets a hole has Ga_d_GW instead, whose d shell is in the valence, both with the hole and without, but not in the relaxation or the table of atoms. The In that gets a hole has In_d instead, whose d shell is in the valence, both with the hole and without, but not in the relaxation or the table of atoms. The start is the lowest state of this charge in an earlier search of many sites, shapes and spins, in r²SCAN and HSE06. Its relaxation is in the meta-GGA r²SCAN, as a closed shell. That state's bonds, charges and core levels are used to choose at most three atoms, within 5.5 Å of the defect. On that structure, r²SCAN, the screened hybrid HSE06 and the GGA PBEsol give each one's binding energy as the difference of two total energies (ΔSCF), without and with a whole core hole. Its electron leaves the cell, the valence electrons relax, and the atoms and the other core electrons are held. The hole has no spin, and there is no spin–orbit coupling. Such an energy holds a constant of the PAW file, so only its shift is given, from a reference in the same supercell. Our own code aligns each cell with the perfect one by its far atoms' core levels, and takes out the potential of a charged defect's images, as Kumagai and Oba's point charges (Phys. Rev. B 89, 195205) in the crystal's calculated static permittivity. Bader charges are from critic2, with the smooth valence density summed in the whole density's basins, so they can differ from all-electron ones. The warm-ups start from neutral atoms' density, which in a charged cell draws a harmless warning from VASP's mixer (BRMIX).", "definitions": "A positive shift is to a higher binding energy. It's that between two peaks of one sample, with one Fermi level, in the limit of few defects. A defect that moves the Fermi level also moves all the peaks together, which isn't counted. A charged defect's own potential is counted, with no screening by free carriers or by a nearby defect of the other sign. The initial-state part is from the Kohn–Sham core level in the ground state, and the screening part is the rest, which is negative where the electrons screen the hole better than at the reference. The final state is the one that an SCF with a closed shell reached, and there are no satellites, widths or intensities. Few atoms lie beside a dilute defect, so a shift doesn't show that its peak could be seen. A small v is a vacancy.", "lab_check": "This method missed its lab check, whose mark was a mean miss of 25%. On 36 shifts of a host's atom with one or two known bonds changed, r²SCAN's mean miss was 0.63 eV, or 56% of the measured shifts' mean size (59% in HSE06 and 52% in PBEsol). Of the 34 that were measured at 0.3 eV or more, it gave 33 the right sign and 1 almost no shift, but it gave the smaller shift of Si–H in silicon the wrong sign. All are lines of O, C, Si, Ge or As, so no metal's line was checked, and none was measured at a lone defect in a bulk crystal. They are of the same bond at a surface, at an interface or in a film, where its strain, screening and charge differ. Our shift was too large in 13 of the 14 where our defect was charged (mostly O–H), and too small in 15 of the 22 where it was neutral. On 6 shifts between two forms of a guest, mostly in heavily doped or implanted samples, r²SCAN's mean miss was 2.55 eV (89%), with every sign right. Most of that miss is from two shifts in SiO₂ between forms of opposite charge, which it made about 2.5 times too large.", "known_error": "In our tests in r²SCAN, a cell about twice as large moved 35 shifts at 16 charged defects by a mean 0.02 eV (1.5% of their mean size) and at most 0.08, and 12 shifts at 6 neutral ones by a mean 0.04 eV (6%) and at most 0.15, at a deep defect in silicon. A cutoff of 600 eV with harder PAW files for the light elements moved 20 shifts by a mean 0.01 eV (0.7%). Like atoms' core levels in the perfect cells differ by up to 0.04 eV, and mostly by under 0.01, so a shift of under 0.1 eV means little. Searching 61 defects again, with three times the random moves, found a lower state at 7 of their 183 stable charges (4%).", "notes": ["S's own line isn't given, as this defect is the reference for S's other forms in this crystal.", "With one k-point, atoms that should be alike beside a deep defect in silicon can differ in their places and shifts, and the most shifted of them is the one given. This host's narrow gap probably gives it the same error.", "This PAW file for As freezes the shallow 3d shell that holds the hole, which can put its shifts off, above all beside O or F. "], "lines": [{"line": "In 3d", "atom": "In5", "which": "the In whose bonds the defect changes most, or one of several such, which is on or near a site of its own, 2.7 Å from the nearest part of the defect", "neighbours_in_r²SCAN": "3 As at 2.61 to 2.62 Å and 1 S at 2.66 Å", "Bader_charge_in_r²SCAN_e": 0.79, "against": "the line of In in the perfect crystal", "shift_eV": {"r²SCAN": 0.56, "HSE06": 0.58, "PBEsol": 0.5}, "agreement_between_methods": "The three methods agree on the sign. They span 0.08 eV, or 15% of their mean size.", "parts_in_r²SCAN_eV": {"initial_state": 0.5, "screening": 0.06}, "alignment_and_images_included_in_r²SCAN_eV": 0.15, "reference_sites_in_r²SCAN": [{"neighbours": "4 As at 2.63 Å", "Bader_charge_e": 0.71}]}, {"line": "As 3d", "atom": "As11", "which": "of the As at and around the defect, the one with the largest initial-state shift, which is on or near a site of its own, 4.1 Å from the nearest part of the defect", "neighbours_in_r²SCAN": "2 Ga at 2.48 Å and 2 In at 2.61 to 2.64 Å", "Bader_charge_in_r²SCAN_e": -0.69, "against": "the line of As in the perfect crystal", "shift_eV": {"r²SCAN": 0.28, "HSE06": 0.28, "PBEsol": 0.26}, "agreement_between_methods": "The three methods agree on the sign. They span 0.02 eV, or 7% of their mean size.", "parts_in_r²SCAN_eV": {"initial_state": 0.27, "screening": 0.01}, "alignment_and_images_included_in_r²SCAN_eV": 0.15, "reference_sites_in_r²SCAN": [{"neighbours": "2 Ga at 2.48 Å and 2 In at 2.63 Å", "Bader_charge_e": -0.69}]}, {"line": "Ga 2p", "atom": "Ga3", "which": "the Ga whose bonds the defect changes most, or one of several such, which is on or near a site of its own, 2.5 Å from the nearest part of the defect", "neighbours_in_r²SCAN": "3 As at 2.46 Å and 1 S at 2.52 Å", "Bader_charge_in_r²SCAN_e": 0.76, "against": "the line of Ga in the perfect crystal", "shift_eV": {"r²SCAN": 0.56, "HSE06": 0.59, "PBEsol": 0.5}, "agreement_between_methods": "The three methods agree on the sign. They span 0.09 eV, or 16% of their mean size.", "parts_in_r²SCAN_eV": {"initial_state": 0.5, "screening": 0.06}, "alignment_and_images_included_in_r²SCAN_eV": 0.15, "reference_sites_in_r²SCAN": [{"neighbours": "4 As at 2.48 Å", "Bader_charge_e": 0.68}]}], "structure_in_r²SCAN": {"shape": "One S lies on a 4-fold site of As, with 2 Ga at 2.52 Å and 2 In at 2.65 to 2.66 Å.", "largest_force_eV_per_Å": 0.02, "triplet_above_the_closed_shell_at_this_structure_and_k_point_eV": 1.16, "primitive_cell_Å": ["4.1530 0.0000 0.0000", "0.0000 4.1530 0.0000", "0.0000 0.0000 5.9224"], "supercell_matrix": [[3, -3, 0], [3, 3, 0], [0, 0, 3]], "nearest_image_Å": 17.6}, "run_times": ["r²SCAN relaxation in VASP, with core levels and a triplet's single point (216 atoms): 1,845 s on 16 vCPUs (AMD EPYC).", "r²SCAN relaxation of the perfect cell in VASP, with core levels (216 atoms): 1,506 s on 16 vCPUs (AMD EPYC).", "r²SCAN single point in VASP, and its Bader charges in critic2, 2 runs (216 atoms): 931 to 1,567 s each on 16 vCPUs (AMD EPYC, Intel Xeon).", "r²SCAN single points without a core hole and with each, in VASP, from a semilocal warm-up, 6 runs (216 atoms): 770 to 2,804 s each on 16 vCPUs (AMD EPYC, Intel Xeon).", "HSE06 single point without a core hole, in VASP, from a semilocal warm-up, 6 runs (216 atoms): 2,080 to 3,461 s each on 16 vCPUs (AMD EPYC).", "HSE06 single point with a core hole, in VASP, from a semilocal warm-up, 6 runs (216 atoms): 2,076 to 3,633 s each on 16 vCPUs (AMD EPYC).", "PBEsol single points without a core hole and with each, in VASP, from a semilocal warm-up, 6 runs (216 atoms): 494 to 1,661 s each on 16 vCPUs (AMD EPYC).", "PBEsol single point without a core hole, in VASP, from a semilocal warm-up (216 atoms): 262 s on 16 vCPUs (AMD EPYC)."]}